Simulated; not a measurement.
{"formula": "Ga3AlSb4", "space_group": "P-43m", "property": "core-level binding energy in X-ray photoemission", "of": {"line": "Ga 2p3/2"}, "method": {"name": "HSE06 without the valence electrons' spin–orbit coupling, with a core electron taken out of one atom in a supercell of 32 atoms, and the valence electrons relaxed (ΔSCF)", "program": "dft", "known_error": "In our tests without moments, this calculation in HSE06 put 15 measured lines of elements past Ti too low by 0.4 to 2.8 eV, so only differences between one element's crystals should be set against measurements."}, "notes": ["The hole leaves the supercell charged. The DFT code adds 0.16 eV for its periodic images, with the electrons' permittivity of 13.6 that it gives in r²SCAN.", "Counted from the valence band's top, an energy tells as much of that top as of the atom's charge, and a spectrum that is counted from the Fermi level would lie higher.", "If the valence band's top is mainly of the p states of Sb, spin–orbit coupling would raise it, and the energy with it, by tenths of an eV.", "The energies are the calculation's own, with no measured line to set their scale. In the supercell, the DFT code's search for a lower state of the electrons was off. Satellites, vibrations and surfaces are left out.", "The remaining notes are on the crystal's structure and ground state.", "Without spin–orbit coupling, a narrow gap in r²SCAN+rVV10 of a compound of Sb, Te, Hg or Tl can be too wide as well as too narrow.", "With spin–orbit coupling a gap in r²SCAN+rVV10 is usually too narrow, so it needn't be nearer the real one than the gap without."], "structure": {"cell": {"a": 6.119}, "sites": [["Ga", "3c", 0, 0.5, 0.5], ["Al", "1a", 0, 0, 0], ["Sb", "4e", 0.2507, 0.2507, 0.2507]], "relaxed_in": "r²SCAN+rVV10", "starting_structure": "an ordered model of a disordered alloy, made by putting other elements into a structure from the Materials Project or the Crystallography Open Database and relaxing it with the learned potential PET-OMat"}, "values": {"binding_energy_from_the_valence_band_top_eV": 1113.86, "counted_from": "the valence band's top"}, "ground_state": {"method": "r²SCAN+rVV10", "program": "dft", "energy_above_hull_meV_per_atom": 2, "magnetic_order": "none"}, "notes_on_the_results": {"notes": ["The same calculation in plain r²SCAN gives 1119.43 eV. Part of that difference is the core's own, and alike in all of the element's crystals."]}, "run_times": {"this_property": ["HSE06 single point (8 atoms, 32 k-points): 9 s on 16 vCPUs (AMD EPYC).", "r²SCAN DFPT permittivity and Born charges with their ground state (8 atoms, 128 k-points, further k-points of its own for the field's response): 27 s on 16 vCPUs (AMD EPYC).", "pydefect, image-charge correction: 2 s on 4 vCPUs (AMD EPYC).", "HSE06 ΔSCF core-level binding energy from a ground state and a spin-polarised core-hole run (32 atoms, 2×2×2 k-mesh): 6.5 min on 32 vCPUs (AMD EPYC).", "r²SCAN+rVV10 single point (8 atoms, 32 k-points): 4 s on 4 vCPUs (AMD EPYC).", "r²SCAN single point (8 atoms, 32 k-points): 5 s on 4 vCPUs (AMD EPYC).", "r²SCAN ΔSCF core-level binding energy from a ground state and a spin-polarised core-hole run (32 atoms, 2×2×2 k-mesh): 33 s on 16 vCPUs (AMD EPYC).", "Together these used 3.8 vCPU-hours."]}}